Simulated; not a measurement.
{"material": "amorphous SiO₂/largely crystalline HfO₂ with an oxide layer of 50% P and 50% Tc", "family": "dipole layers between amorphous silica and largely crystalline hafnia", "design": {"dopant": "P", "codopant": "Tc", "share": 50}, "added_cations_1e14_per_cm2": {"P": 3.63, "Tc": 3.63}, "method": "Learned potentials made this structure. NEP89 quenched the two films, and PET-MAD relaxed them, and then, with every mass set to 25 u, melted the middle of the stack at 5000 K, held it at 3200 K for 4.5 ps, cooled it to 1400 K in 9 ps and then to 100 K, and relaxed it. r²SCAN at 500 eV (PAW, Γ point, dipole correction) then relaxed it for up to 12 steps, towards 0.12 eV/Å. Atoms tagged 0 stayed where the potentials put them, and those tagged 2 moved as one body. The undoped stacks' and crystalline oxides' values were calculated beforehand in the DFT code, with the same PAW files. A threshold shift is the vacuum step of a blank, which is the same stack with a layer of HfO₂, less this stack's. In trials with P alone, no chain of bonds joined the silica to the hafnia in 3 of 16 cells. The shift of such a cell is that of two separate faces with the oxide between them, and not of a bonded gate stack. In trials with Tc alone, no chain of bonds joined the silica to the hafnia in 8 of 11 cells. The shift of such a cell is that of two separate faces with the oxide between them, and not of a bonded gate stack.", "check_against_measurements": "This method missed its check: for six elements, differences between mean shifts were 0.32 V off, where 0.25 was allowed and predicting no change gives 0.44. That supports a large change's direction, and not its size. The other quantities are unchecked. No measured shift was compared for P. No measured shift was compared for Tc.", "limits": "There is no silicon channel, gate metal or fixed charge, and the layer was put at the interface by hand. The potentials have no explicit long-range electrostatics. PET-MAD's energies favour large dipoles more than r²SCAN's do, so it probably exaggerates differences between layers. The slab's free faces can set its gap. The melt's height is fixed by an assumed volume for each oxide, which the added thickness mostly repeats.", "note": "This is one small glass. Its step scatters from glass to glass by 0.6 to 1.2 V, depending on the layer, so only the mean of many is a prediction. A state's shares are as the DFT code divides it among the atoms, and another division would give other shares.", "zero_of_the_shifts": "The blank only adds HfO₂ to HfO₂, which should shift nothing, yet its vacuum step lies 0.26 ± 0.05 V from that of the stack with no layer, for an unknown cause. So the zero of these shifts is unsure by about that much, and those from the blank were mostly more negative than the measured ones.", "r2SCAN": {"vacuum_step_hafnia_less_silica_eV": -2.722, "slab_gap_eV": 1.35, "highest_filled_state_shares": {"O": 0.96, "Si": 0.04, "Hf": 0.0, "Tc": 0.0, "P": 0.0}, "lowest_empty_state_shares": {"O": 0.48, "Si": 0.0, "Hf": 0.02, "Tc": 0.5, "P": 0.0}, "threshold_shift_V": 0.865, "largest_force_left_eV_per_angstrom": 0.112, "dopants": {"P": {"effective_coordination_number": 3.91, "oxygen_bond_angstrom": 1.536, "share_of_its_oxygens_on_Si": 0.0, "share_of_its_oxygens_on_Hf": 0.73}, "Tc": {"effective_coordination_number": 3.84, "oxygen_bond_angstrom": 1.724, "share_of_its_oxygens_on_Si": 0.0, "share_of_its_oxygens_on_Hf": 0.38}}, "Si_O_Si_bridges": 48, "oxygens_on_one_Si": 0, "O_O_bonds": 0}, "structure_from_the_learned_potentials": {"cell_angstrom": [10.5, 10.5, 32.0], "elements": "O O Si O Si O O O O O Si Si O O O O O O O Si O O Si O O O O O Si O O O O Si O Si O Si O O Si O O O Si O O O Si O Si Si Si Si Si O O O O O O O O O Si Si Si Si O Si O Si Hf O O O Hf Hf O O O O O O Hf Hf O O O O O O O O O O O O O O O Hf Hf O O Hf Hf O O Hf Hf O O O Hf O O Hf Hf Hf O Hf O O O O O Hf O O Hf Hf O Hf O O O O Hf Hf O O Hf Hf O O Tc O P P O O O O P O O O O P O O O O O Tc O O Tc O Tc O O O O O", "tags": "00010011011110000011101100110101000001010110010010111111110011111000000011221221212122212111122122222211211112222122112211212112221121111212111211111111111111111111111111111111", "positions_angstrom": [[3.497, 2.172, 6.543], [4.709, 10.22, 8.87], [0.591, 2.062, 8.905], [7.42, 2.561, 9.669], [2.102, 1.363, 6.553], [1.678, 7.81, 5.445], [0.668, 2.055, 10.509], [3.735, 3.755, 12.432], [9.574, 1.588, 8.561], [8.602, 0.41, 10.732], [7.036, 4.09, 10.036], [9.679, 5.149, 11.569], [5.869, 4.278, 11.139], [1.025, 2.388, 5.888], [9.637, 4.157, 6.636], [4.038, 8.484, 6.097], [7.383, 0.137, 8.512], [5.687, 0.768, 6.703], [5.004, 7.878, 10.846], [4.543, 4.981, 11.766], [10.471, 5.931, 10.371], [10.448, 8.305, 9.178], [4.648, 1.025, 9.873], [8.338, 4.65, 10.804], [1.365, 6.654, 7.826], [8.922, 6.267, 8.257], [8.401, 7.589, 10.536], [2.365, 7.854, 10.091], [2.509, 8.99, 6.203], [9.099, 9.142, 12.609], [2.26, 10.498, 5.678], [3.41, 1.546, 10.786], [4.19, 7.248, 8.474], [8.236, 1.189, 9.38], [9.948, 6.637, 5.91], [6.011, 10.142, 7.844], [7.526, 5.428, 6.216], [3.828, 7.149, 10.019], [5.747, 3.474, 6.618], [5.152, 9.263, 12.92], [4.978, 2.168, 7.158], [9.339, 6.351, 12.639], [10.437, 3.882, 12.235], [4.911, 2.234, 8.801], [9.001, 5.64, 6.765], [7.011, 7.532, 12.731], [5.216, 6.1, 6.578], [1.629, 1.094, 8.102], [0.424, 2.316, 12.096], [0.963, 3.523, 8.265], [5.448, 7.734, 12.413], [9.541, 7.008, 9.545], [5.666, 0.271, 12.58], [3.398, 2.163, 12.321], [8.502, 7.683, 12.168], [3.697, 5.618, 10.529], [4.803, 6.251, 12.792], [1.856, 2.052, 12.821], [6.573, 4.87, 8.671], [2.074, 9.091, 7.756], [7.228, 0.476, 13.046], [5.763, 0.627, 10.983], [9.828, 1.298, 12.763], [4.53, 1.312, 13.153], [8.685, 0.209, 12.326], [6.244, 4.941, 7.064], [4.938, 7.596, 7.106], [1.471, 7.997, 8.751], [6.199, 8.6, 7.378], [1.042, 6.544, 6.227], [1.518, 5.007, 5.943], [0.704, 3.779, 6.663], [9.886, 3.832, 22.437], [4.725, 10.281, 22.839], [6.376, 6.455, 24.74], [9.876, 3.932, 24.55], [6.298, 8.821, 22.268], [8.125, 5.34, 25.032], [8.121, 9.219, 26.485], [8.152, 4.931, 22.9], [6.376, 3.93, 24.548], [2.8, 6.091, 16.794], [2.875, 6.454, 24.741], [9.977, 7.507, 20.54], [4.625, 5.34, 25.032], [1.124, 0.092, 25.017], [8.128, 6.78, 26.552], [6.252, 4.913, 20.897], [9.874, 1.211, 24.732], [4.721, 5.098, 18.974], [0.921, 10.312, 22.891], [8.08, 8.017, 22.545], [7.925, 3.4, 19.697], [4.623, 9.22, 26.489], [4.625, 6.779, 26.555], [7.338, 5.714, 18.454], [6.372, 9.183, 24.536], [4.623, 3.966, 26.501], [9.875, 6.457, 24.73], [4.623, 1.524, 26.546], [9.875, 9.186, 24.534], [6.376, 7.929, 26.122], [4.612, 0.978, 21.087], [4.601, 5.057, 22.836], [2.875, 9.18, 24.535], [6.407, 9.05, 18.914], [9.889, 8.78, 22.476], [6.844, 1.834, 21.454], [6.094, 10.095, 20.649], [1.124, 5.34, 25.03], [9.875, 7.928, 26.117], [1.126, 3.966, 26.502], [1.124, 1.523, 26.548], [0.585, 1.391, 19.14], [2.875, 7.929, 26.122], [2.874, 1.207, 24.73], [2.805, 10.331, 21.202], [1.128, 1.0, 21.19], [9.875, 2.673, 26.13], [6.374, 2.673, 26.128], [4.672, 7.683, 22.596], [3.464, 3.554, 19.07], [8.124, 3.966, 26.504], [6.488, 3.52, 17.449], [2.873, 3.93, 24.546], [4.603, 2.532, 22.486], [10.322, 9.83, 20.646], [4.623, 0.091, 25.016], [1.12, 6.779, 26.552], [6.374, 1.207, 24.734], [1.123, 6.193, 21.048], [2.889, 8.759, 22.425], [8.124, 1.524, 26.55], [2.875, 3.622, 22.432], [2.886, 7.394, 20.85], [2.438, 8.679, 17.118], [1.175, 5.067, 22.887], [1.123, 9.219, 26.488], [4.63, 6.247, 21.012], [8.124, 0.094, 25.016], [8.196, 2.512, 23.233], [0.87, 1.44, 16.352], [6.406, 3.764, 22.512], [2.875, 2.673, 26.126], [5.973, 7.644, 20.363], [5.272, 2.719, 19.739], [0.505, 2.37, 17.69], [3.991, 0.373, 19.114], [9.872, 8.739, 19.578], [4.605, 0.82, 17.794], [0.333, 6.851, 16.272], [8.406, 9.06, 19.315], [8.187, 0.028, 22.695], [9.502, 3.071, 17.474], [3.955, 8.846, 16.624], [0.231, 8.647, 18.372], [8.48, 5.888, 15.842], [5.798, 6.015, 16.062], [2.805, 2.302, 20.62], [8.176, 1.463, 22.115], [4.785, 8.403, 17.841], [9.458, 1.795, 21.334], [6.092, 0.423, 17.869], [4.22, 8.259, 15.32], [1.217, 6.25, 18.891], [7.229, 6.424, 16.814], [7.332, 8.146, 17.093], [1.068, 7.688, 22.58], [6.502, 3.999, 19.057], [1.127, 2.523, 22.526], [1.559, 7.051, 17.377], [4.134, 2.244, 17.494], [1.739, 3.63, 17.93], [2.872, 4.837, 20.768], [3.997, 10.457, 16.601], [10.327, 4.703, 20.767]]}, "structure_after_r2SCAN": {"cell_angstrom": [10.5, 10.5, 32.0], "elements": "O O Si O Si O O O O O Si Si O O O O O O O Si O O Si O O O O O Si O O O O Si O Si O Si O O Si O O O Si O O O Si O Si Si Si Si Si O O O O O O O O O Si Si Si Si O Si O Si Hf O O O Hf Hf O O O O O O Hf Hf O O O O O O O O O O O O O O O Hf Hf O O Hf Hf O O Hf Hf O O O Hf O O Hf Hf Hf O Hf O O O O O Hf O O Hf Hf O Hf O O O O Hf Hf O O Hf Hf O O Tc O P P O O O O P O O O O P O O O O O Tc O O Tc O Tc O O O O O", "tags": "00010011011110000011101100110101000001010110010010111111110011111000000011221221212122212111122122222211211112222122112211212112221121111212111211111111111111111111111111111111", "positions_angstrom": [[3.497, 2.172, 6.543], [4.709, 10.22, 8.87], [0.591, 2.062, 8.905], [7.42, 2.555, 9.678], [2.102, 1.363, 6.553], [1.678, 7.81, 5.445], [0.664, 2.055, 10.513], [3.719, 3.741, 12.417], [9.574, 1.588, 8.561], [8.596, 0.408, 10.734], [7.032, 4.083, 10.03], [9.665, 5.149, 11.569], [5.849, 4.229, 11.121], [1.025, 2.388, 5.888], [9.637, 4.157, 6.636], [4.038, 8.484, 6.097], [7.383, 0.137, 8.512], [5.687, 0.768, 6.703], [4.988, 7.881, 10.857], [4.54, 4.957, 11.74], [10.458, 5.928, 10.375], [10.448, 8.305, 9.178], [4.644, 1.022, 9.866], [8.316, 4.658, 10.82], [1.365, 6.654, 7.826], [8.922, 6.267, 8.257], [8.394, 7.588, 10.532], [2.36, 7.848, 10.095], [2.509, 8.99, 6.203], [9.102, 9.144, 12.605], [2.26, 10.498, 5.678], [3.404, 1.539, 10.781], [4.19, 7.248, 8.474], [8.236, 1.189, 9.38], [9.948, 6.637, 5.91], [6.011, 10.142, 7.844], [7.526, 5.428, 6.216], [3.822, 7.148, 10.014], [5.747, 3.474, 6.618], [5.13, 9.245, 12.958], [4.978, 2.168, 7.158], [9.332, 6.356, 12.642], [10.423, 3.879, 12.241], [4.911, 2.234, 8.801], [9.001, 5.64, 6.765], [7.01, 7.551, 12.728], [5.216, 6.1, 6.578], [1.629, 1.094, 8.102], [0.412, 2.315, 12.093], [0.963, 3.523, 8.265], [5.44, 7.718, 12.415], [9.54, 7.01, 9.54], [5.65, 0.251, 12.579], [3.385, 2.152, 12.311], [8.5, 7.688, 12.156], [3.698, 5.613, 10.516], [4.843, 6.211, 12.766], [1.843, 2.04, 12.827], [6.573, 4.87, 8.671], [2.074, 9.091, 7.756], [7.215, 0.458, 13.044], [5.743, 0.599, 10.988], [9.816, 1.299, 12.773], [4.512, 1.297, 13.151], [8.676, 0.207, 12.322], [6.244, 4.941, 7.064], [4.938, 7.596, 7.106], [1.471, 7.997, 8.751], [6.199, 8.6, 7.378], [1.042, 6.544, 6.227], [1.518, 5.007, 5.943], [0.704, 3.779, 6.663], [9.865, 3.061, 22.185], [4.705, 9.499, 22.594], [6.349, 5.672, 24.491], [9.849, 3.149, 24.301], [6.266, 8.051, 22.015], [8.099, 4.556, 24.783], [8.095, 8.435, 26.237], [8.123, 4.151, 22.637], [6.349, 3.147, 24.3], [2.382, 5.263, 16.216], [2.849, 5.671, 24.493], [9.951, 6.741, 20.281], [4.598, 4.557, 24.783], [1.097, -0.691, 24.769], [8.102, 5.996, 26.303], [6.261, 4.12, 20.601], [9.848, 0.428, 24.483], [4.618, 4.337, 18.728], [0.864, 9.536, 22.64], [8.046, 7.252, 22.296], [7.908, 2.525, 19.307], [4.596, 8.436, 26.241], [4.599, 5.996, 26.306], [7.263, 4.902, 18.13], [6.346, 8.4, 24.288], [4.597, 3.182, 26.252], [9.849, 5.674, 24.481], [4.596, 0.741, 26.298], [9.849, 8.402, 24.286], [6.349, 7.146, 25.874], [4.562, 0.192, 20.853], [4.602, 4.276, 22.57], [2.849, 8.397, 24.287], [6.323, 8.27, 18.644], [9.859, 8.004, 22.227], [6.825, 1.083, 21.191], [6.039, 9.328, 20.381], [1.098, 4.557, 24.782], [9.849, 7.144, 25.868], [1.099, 3.183, 26.254], [1.098, 0.74, 26.3], [0.568, 0.588, 18.885], [2.849, 7.146, 25.874], [2.848, 0.423, 24.482], [2.764, 9.553, 20.995], [1.088, 0.223, 20.949], [9.849, 1.89, 25.881], [6.348, 1.889, 25.88], [4.662, 6.898, 22.353], [3.397, 2.793, 18.822], [8.097, 3.182, 26.256], [6.336, 2.732, 17.17], [2.847, 3.147, 24.298], [4.574, 1.758, 22.227], [10.215, 9.081, 20.404], [4.597, -0.693, 24.768], [1.094, 5.995, 26.304], [6.348, 0.424, 24.485], [1.099, 5.422, 20.786], [2.871, 7.956, 22.185], [8.098, 0.74, 26.302], [2.837, 2.838, 22.186], [2.874, 6.613, 20.621], [2.299, 7.841, 16.737], [1.14, 4.289, 22.636], [1.097, 8.435, 26.24], [4.612, 5.455, 20.731], [8.098, -0.69, 24.768], [8.158, 1.733, 23.003], [1.005, 0.576, 16.128], [6.378, 3.002, 22.256], [2.848, 1.889, 25.878], [5.928, 6.874, 20.094], [5.226, 1.961, 19.48], [0.518, 1.523, 17.406], [3.894, -0.36, 18.898], [9.81, 7.978, 19.329], [4.491, 0.049, 17.56], [-0.112, 6.12, 16.25], [8.338, 8.238, 19.022], [8.143, -0.73, 22.439], [9.489, 2.112, 17.079], [3.839, 8.086, 16.395], [0.214, 7.933, 18.158], [8.06, 5.076, 15.348], [5.452, 5.223, 15.981], [2.76, 1.532, 20.388], [8.143, 0.705, 21.87], [4.601, 7.669, 17.668], [9.423, 1.041, 21.093], [5.969, -0.37, 17.604], [4.253, 7.551, 15.106], [1.312, 5.525, 18.63], [6.981, 5.618, 16.497], [7.132, 7.334, 16.805], [1.038, 6.905, 22.328], [6.465, 3.177, 18.78], [1.093, 1.739, 22.29], [1.341, 6.269, 17.047], [4.058, 1.482, 17.256], [1.659, 2.859, 17.692], [2.829, 4.058, 20.537], [3.822, 9.696, 16.402], [10.304, 3.93, 20.51]]}, "run_times": ["melt and quench of 2 cells with the learned potential PET-MAD, 64 runs (176 atoms): 3,109 to 8,227 s each on 4 vCPUs (AMD EPYC, Intel Xeon).", "r²SCAN relaxation, 126 runs (176 atoms): 161 to 2,006 s each on 16 vCPUs (AMD EPYC, Intel Xeon).", "HSE06 single point, 3 runs (176 atoms): 823 to 1,023 s each on 16 vCPUs (AMD EPYC)."]}